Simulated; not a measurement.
{"formula": "Ag2Rh3O8", "space_group": "C2/m", "property": "Bader charges", "method": {"name": "r²SCAN, with Bader's analysis of the density", "program": "our DFT code", "known_error": "In our tests on over 100 crystals, our DFT code's and VASP's mean charges of an element differed by 0.01 e in the median, and by about 0.3 e at most, in perchlorates, where our DFT code's match a calculation with all the electrons."}, "notes": ["Sites are numbered by element in the order of the structure's list, and are given only where an element's atoms differ by 0.05 e or more.", "A Bader charge is not an oxidation state: in a salt it's usually smaller, and in an alloy it also counts how the atoms share the space.", "Our own script averages the atoms' charges, and gives any maximum of the density on a bond between two like atoms of a non-metal or metalloid to those atoms.", "Electrons between the atoms, as in an electride, count as an atom's unless the density has a maximum there.", "The remaining notes are on the crystal's structure and ground state.", "Without a U, r²SCAN can turn an insulating oxide or halide with moments into a metal.", "r²SCAN can give a metal moments that are too large, or that the real one lacks, and can choose the wrong order."], "caution": "The crystal's structure or ground state is in some doubt; see the notes after the results.", "structure": {"cell": {"a": 11.559, "b": 6.091, "c": 5.229, "beta": 118.11}, "sites": [["Ag", "4i", 0.3018, 0, 0.797], ["Rh", "2a", 0, 0, 0], ["Rh", "4h", 0, 0.2574, 0.5], ["O", "4i", 0.0996, 0, 0.7677], ["O", "4i", 0.3912, 0, 0.2747], ["O", "8j", 0.0984, 0.2229, 0.2898]], "relaxed_in": "r²SCAN", "starting_structure": "a calculated one from the Alexandria database"}, "values": {"mean_charges_e": {"Ag": 0.94, "Rh": 1.67, "O": -0.86}, "charges_of_unlike_sites_e": {"O1": -0.92, "O2": -0.82, "O3": -0.85}, "mean_basin_volumes_Å3": {"Ag": 18.1, "Rh": 10.9, "O": 11.7}}, "ground_state": {"method": "r²SCAN", "program": "our DFT code", "energy_above_hull_meV_per_atom": 103, "magnetic_order": "ferromagnetic", "kind_of_order_is_decided_in_this_method": false}, "notes_on_the_results": {"notes": ["The remaining notes are on the crystal's structure and ground state.", "Started from a learned potential's guess instead, DFT relaxes the crystal into another form, with space group C2/m and 12.40 Å³ per atom, which is 8 meV per atom lower, and which the energy above the hull doesn't count.", "In its magnetic order, a distortion shifts atoms by up to 0.02 Å, which is averaged out in the structure that is given.", "The ground state leaves out spin–orbit coupling, which is strong on Rh, and can change or remove the moments, and with them the order and any gap."]}, "run_times": {"this_property": ["Our DFT code, r²SCAN single point with Bader charges (13 atoms, 576 k-points, spin-polarised): 75 s on 16 vCPUs (AMD EPYC)."]}}